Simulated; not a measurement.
{"formula": "Mg2Ir3Sb", "space_group": "P-3m1", "property": "vacancy", "of": {"defect": "Mg vacancy", "charge": 0}, "method": {"name": "r²SCAN supercell, relaxed in a fixed cell", "program": "dft", "known_error": "In 25 pure metals the vacancy's energy was 0.3 eV from the measured one on average and up to 1.1 eV off; no alloy or metallic compound was checked, and of magnetic compounds only two oxides, whose O vacancies were 0.3 and 0.9 eV too high."}, "notes": ["It is in a supercell of 54 atoms that repeats every 9.4 Å.", "In the compound the chemical potential of Mg is at most its element's, and wherever it is lower, the vacancy costs less by as much.", "The values leave out spin–orbit coupling."], "structure": {"cell": {"a": 4.436, "c": 5.412}, "sites": [["Mg", "2d", "1/3", "2/3", 0.1504], ["Ir", "1a", 0, 0, 0], ["Ir", "2d", "1/3", "2/3", 0.6579], ["Sb", "1b", 0, 0, 0.5]], "relaxed_in": "r²SCAN", "starting_structure": "a calculated one from the Open Quantum Materials Database"}, "values": {"formation_energy_with_its_atom_put_in_its_element_eV": 1.87, "the_same_with_no_atom_moved_eV": 2.03, "element_as": "hcp Mg (space group P6_3/mmc)", "change_of_net_moment_muB": 0.0}, "ground_state": {"method": "r²SCAN", "program": "dft", "energy_above_hull_meV_per_atom": 50, "magnetic_order": "none"}, "notes_on_the_results": {"notes": ["Relaxing moves the nearest atoms: 8 Ir by 0.01 Å inwards on average; 3 Mg by 0.04 Å inwards; 3 Sb by 0.06 Å inwards.", "A learned potential (PET-OMat) gave DFT its first guess, and found no other low minimum by pushing the atoms around this vacancy."]}, "run_times": {"this_property": ["The learned potential PET-OMat, relaxations of a supercell with a vacancy (53 atoms, 1 defect position): 24 s on 16 vCPUs (AMD EPYC).", "r²SCAN relaxation in a fixed cell, 2 runs (3×3×3 k-mesh, 4 steps): 26 s (53 atoms) and 64 s (54 atoms) on 16 vCPUs.", "r²SCAN single point, 4 runs (53 atoms): from 16 s (3×3×3 k-mesh) to 68 s (196 k-points) on 16 vCPUs (AMD EPYC), summing to 2.7 min.", "r²SCAN single point, 2 runs (6 atoms): 9 s (243 k-points) and 18 s (1,764 k-points) on 4 vCPUs (Intel Xeon).", "Together these used 75 vCPU-minutes.", "Its runs, timed or not, include those on the perfect crystal, but not any shared ones behind its element's energy."]}}